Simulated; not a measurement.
{"formula": "Ga4SnS7", "space_group": "Pc", "property": "dielectric response", "method": {"name": "r²SCAN perturbation theory, at 0 K", "program": "dft", "known_error": "In our tests against measurements, in r²SCAN, electronic permittivities of main-group and closed-shell compounds were typically 4% too high (65 crystals), and static ones under 20 were 4% off (85, mostly measured at room temperature)."}, "notes": ["The indices and the reflectance, at normal incidence, hold well below the gap and above the vibrations, and the polarisability is by Clausius and Mossotti's relation. A single permittivity is a mean over directions, and the single index and the reflectance follow from the mean electronic permittivity. The principal indices are listed lowest first, and the birefringence is their spread.", "Tensors have x along a and y in the plane of a and b, and a Born tensor is that of the atom at its site's listed position, with a row for each direction of the field. An element's sites are numbered in the structure's order.", "The listed frequencies are harmonic, at Γ and transverse, with each degenerate set given once. Stability away from Γ wasn't calculated.", "The static permittivity is for a cell that keeps its shape, so it leaves out any part from a piezoelectric strain.", "The values leave out spin–orbit coupling.", "The remaining notes are on the crystal's structure and ground state.", "The gap in r²SCAN is typically 20 to 30% too narrow, by our tests."], "values": {"static_permittivity": 14.0, "electronic_permittivity": 5.55, "ionic_permittivity": 8.4, "refractive_index": 2.36, "principal_refractive_indices": [2.285, 2.387, 2.396], "birefringence": 0.111, "reflectance_below_the_gap": 0.163, "electronic_polarisability_Å3_per_formula_unit": 40.5, "static_permittivity_tensor": [[13.3, 0, 2.0], [0, 7.64, 0], [2.0, 0, 20.9]], "electronic_permittivity_tensor": [[5.71, 0, 0.02], [0, 5.22, 0], [0.02, 0, 5.73]], "born_charges_e": [{"site": "Ga1", "mean": 2.47, "tensor": [[2.77, -0.33, -0.28], [0.35, 2.6, 0.62], [-0.35, 1.03, 2.03]]}, {"site": "Ga2", "mean": 2.57, "tensor": [[2.4, 0.01, 0.04], [0.12, 2.88, 0.86], [0.07, 0.69, 2.43]]}, {"site": "Ga3", "mean": 2.58, "tensor": [[2.87, 0.08, -0.27], [0.12, 1.96, -0.27], [0.09, -0.18, 2.91]]}, {"site": "Ga4", "mean": 2.51, "tensor": [[2.83, 0.35, 0.26], [-0.34, 2.51, 0.59], [0.37, 0.9, 2.19]]}, {"site": "Sn", "mean": 2.66, "tensor": [[2.92, -0.13, 0.2], [-0.12, 1.59, 0.11], [-0.03, 0.2, 3.47]]}, {"site": "S1", "mean": -1.8, "tensor": [[-2.4, 0.42, -0.22], [0.04, -1.2, -0.35], [-0.15, -0.52, -1.79]]}, {"site": "S2", "mean": -1.8, "tensor": [[-2.21, 0.01, -0.08], [0.04, -2.26, 0.01], [-0.03, -0.07, -0.92]]}, {"site": "S3", "mean": -1.73, "tensor": [[-1.39, 0, 0.04], [-0.08, -1.71, -0.75], [-0.06, -0.65, -2.09]]}, {"site": "S4", "mean": -1.91, "tensor": [[-1.46, 0.55, 0.35], [0.39, -2.0, 0.2], [0.23, 0.27, -2.26]]}, {"site": "S5", "mean": -1.78, "tensor": [[-2.39, -0.38, 0.27], [-0.05, -1.2, -0.41], [0.1, -0.39, -1.76]]}, {"site": "S6", "mean": -1.84, "tensor": [[-2.51, 0, 0], [0.01, -1.07, -0.2], [0.03, -0.62, -1.93]]}, {"site": "S7", "mean": -1.94, "tensor": [[-1.45, -0.47, -0.32], [-0.44, -2.11, 0.09], [-0.29, 0.74, -2.26]]}], "infrared_active_frequencies_cm-1": [38, 39, 48, 50, 55, 59, 71, 75, 79, 84, 90, 94, 100, 102, 103, 105, 106, 109, 111, 119, 123, 126, 139, 142, 144, 152, 155, 163, 164, 167, 173, 180, 189, 224, 224, 256, 267, 271, 272, 283, 285, 305, 307, 309, 312, 314, 315, 318, 321, 322, 326, 333, 335, 337, 342, 343, 345, 348, 351, 353, 353, 361, 366, 376, 378, 384, 384, 394, 405], "permittivity_that_each_adds": [0.0, 2.51, 1.24, 0.01, 1.12, 0.01, 0.0, 0.0, 0.25, 0.04, 0.0, 0.05, 0.01, 0.0, 0.02, 0.1, 0.0, 0.14, 0.03, 0.19, 0.02, 0.01, 0.04, 0.0, 0.01, 0.36, 0.08, 0.02, 0.08, 0.09, 0.0, 0.01, 0.04, 0.0, 0.32, 0.0, 0.01, 0.05, 0.05, 0.01, 0.02, 0.0, 0.11, 0.28, 0.01, 0.17, 0.05, 0.13, 0.17, 0.03, 0.03, 0.02, 0.0, 0.0, 0.01, 0.05, 0.01, 0.06, 0.02, 0.0, 0.01, 0.05, 0.13, 0.03, 0.0, 0.01, 0.02, 0.05, 0.01], "other_optical_frequencies_cm-1": [], "highest_polar_longitudinal_frequency_cm-1": 408}, "structure": {"cell": {"a": 7.31, "b": 6.42, "c": 12.515, "beta": 106.36}, "sites": [["Ga", "2a", 0, 0.0605, 0], ["Ga", "2a", 0.2491, 0.4251, 0.508], ["Ga", "2a", 0.3703, 0.2469, 0.2424], ["Ga", "2a", 0.5044, 0.0726, 0.0022], ["Sn", "2a", 0.8489, 0.3677, 0.1984], ["S", "2a", 0.0916, 0.0642, 0.1915], ["S", "2a", 0.2163, 0.2435, 0.9294], ["S", "2a", 0.3629, 0.4198, 0.6924], ["S", "2a", 0.4771, 0.2628, 0.4367], ["S", "2a", 0.6029, 0.0608, 0.1935], ["S", "2a", 0.7325, 0.2586, 0.9565], ["S", "2a", 0.9626, 0.2702, 0.4358]], "relaxed_in": "r²SCAN", "starting_structure": "a measured one from the Crystallography Open Database"}, "ground_state": {"method": "r²SCAN", "program": "dft", "energy_above_hull_meV_per_atom": 0, "magnetic_order": "none"}, "notes_on_the_results": {"notes": ["Of the 8.40 that the ions add to the mean permittivity, 2.51 comes from the vibration at 39 cm⁻¹ (kinetic energy 51% Sn, 32% Ga and 17% S), 1.24 from that at 48 cm⁻¹ (35% Sn, 33% S and 31% Ga) and 1.12 from that at 55 cm⁻¹ (51% S, 36% Sn and 13% Ga). The polar vibrations' mean frequency, weighted by what each adds and taken over inverse squares, is 56 cm⁻¹.", "The lowest optical vibration's kinetic energy is 40% Ga, 31% S and 29% Sn, and the highest one's 74% S and 26% Ga."]}, "run_times": {"this_property": ["r²SCAN DFPT Γ-point phonons, permittivity and Born charges with their ground state (24 atoms, 36 k-points, further k-points of its own for the field's response): 2.8 min on 16 vCPUs (AMD EPYC)."]}}